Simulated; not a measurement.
{"formula": "K2NaNpF6", "space_group": "P2_1/c", "property": "effective masses", "method": {"name": "r²SCAN without spin–orbit coupling or phonons, as the bare bands' conductivity masses, averaged over each edge's carriers at 300 K", "program": "The DFT code and BoltzTraP2 26.3.1"}, "notes": ["A carrier's mass is the harmonic mean over directions.", "The distance to the next band is the least at one k-point, among the states within 0.1 eV of the edge.", "A density-of-states mass is that of one band with both spins which would hold as many carriers.", "The moments are held in their order, which a real crystal may have lost at 300 K. Another order, even of nearly the same energy, can halve or double a heavy mass.", "Values are capped at 50 mₑ. A heavier mass is only rough, and the interpolation's noise can make it far too light.", "In reality an actinide's 5f bands are much changed by spin–orbit coupling and by correlation, which are left out, so the figures for any edge that is made of them are only a rough guide.", "Coordinates of k are in the reciprocal axes of the conventional cell.", "The remaining notes are on the crystal's structure and ground state.", "A partly filled 5f shell has several states in r²SCAN, and a calculation can end in one that is up to 0.1 eV per atom above the lowest, with another gap and another ranking of the magnetic orders.", "The ground state's moments on neptunium are the spins alone, without the orbital moments that spin–orbit coupling brings. The real moments on neptunium, and their order, may be quite different, or they may vanish.", "r²SCAN puts the filled 5f levels of neptunium too high and the empty ones too low, so the real gap may be much wider than r²SCAN's, as it was by 1.5 to 2 eV in our tests of three dioxides.", "With spin–orbit coupling a gap in r²SCAN is usually too narrow, so it needn't be nearer the real one than the gap without.", "r²SCAN can choose the wrong magnetic order, or give one to a crystal that really has none."], "caution": "Some of these results are doubtful; see the notes after them.", "structure": {"cell": {"a": 6.144, "b": 6.443, "c": 10.696, "beta": 124.69}, "sites": [["K", "4e", 0.2391, 0.0533, 0.7557], ["Na", "2a", 0, 0, 0], ["Np", "2d", 0.5, 0, 0.5], ["F", "4e", 0.1458, 0.2051, 0.4419], ["F", "4e", 0.2546, 0.7029, 0.4518], ["F", "4e", 0.3501, 0.0463, 0.2494]], "relaxed_in": "r²SCAN", "starting_structure": "a calculated one from the Alexandria database"}, "values": {"electron_mass_mₑ": 0.63, "electron_masses_by_direction_mₑ": {"at 13° from c": 0.62, "along b": 0.63, "at 13° from the normal to the bc plane": 0.64}, "electron_density_of_states_mass_mₑ": 0.38, "effective_density_of_conduction_states_at_300_K_per_cm3": 5.9e+18, "conduction_bottom_at": "Γ", "distance_to_the_next_conduction_band_of_its_spin_eV": 0.14, "distance_to_the_conduction_bottom_of_the_other_spin_eV": 0.16, "hole_mass_mₑ": "over 50", "hole_masses_by_direction_mₑ": {"along b": "over 50", "at 3° from [10−1]": "over 50", "at 22° from the normal to the bc plane": "over 50"}, "hole_density_of_states_mass_mₑ": 28, "effective_density_of_valence_states_at_300_K_per_cm3": 3.7e+21, "valence_top_at": "zone-boundary point k = (0.5, 0, 0)", "distance_to_the_next_valence_band_of_its_spin_eV": 0.0, "distance_to_the_valence_top_of_the_other_spin_eV": "over 3"}, "ground_state": {"method": "r²SCAN", "program": "dft", "energy_above_hull_meV_per_atom": 55, "magnetic_order": "ferromagnetic", "kind_of_order_is_decided_in_this_method": false}, "notes_on_the_results": {"notes": ["The valence band comes within 0.02 eV of its top at Γ too.", "Holes, whose edge lies at the zone-boundary point k = (0.5, 0, 0): 180 mₑ along b, 1200 at 3° from [10−1] and 3700 at 22° from the normal to the bc plane, with a harmonic mean of 460. Their band comes within 0.02 eV of that edge at Γ, where the gap counts as direct. Their density-of-states mass, that of one band with both spins which would hold as many carriers as all their valleys do, is 28.0 mₑ. At the edge's own wavevector, the next band of its spin lies 0.01 eV lower. Among the states within 0.1 eV of the edge, that vertical distance falls to zero. The other spin's edge lies about 5.60 eV lower.", "The gap of these bands, 1.51 eV, is well under HSE06's, 2.87, so their edges may be other states than the real ones, or have other shapes.", "The remaining notes are on the crystal's structure and ground state.", "The magnetic order is undecided, since the lowest states are too close to rank with confidence.", "The gap depends on the order: in r²SCAN and on the same k-points, another state, with opposed spins and no net moment, has a gap that is 0.07 eV wider."], "on_the_method": {"known_error": "We have no test on magnets or on bands as narrow as its holes', whose masses depend strongly on the functional, and whose real carriers often hop as small polarons."}}, "run_times": {"this_property": ["r²SCAN single point with band energies, 6 runs (20 atoms, 108 k-points, spin-polarised): from 72 s (bands at 320 k-points) to 2.5 min (bands at 159 k-points) on 16 vCPUs, summing to 10 min.", "BoltzTraP2, band interpolation and Boltzmann transport (20 atoms, 12 bands, 263 irreducible k-points): 7 s on 4 vCPUs (Intel Xeon).", "Together these used 2.8 vCPU-hours."]}}